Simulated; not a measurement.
{"formula": "Ca6Ni2Sn", "space_group": "Immm", "property": "Mössbauer parameters", "of": {"nucleus": "119Sn"}, "method": {"name": "r²SCAN", "program": "dft", "known_error": "In our tests its isomer shifts missed 27 measured ones by 0.12 mm/s on average, and its splittings were typically a quarter off, and too large for tin(II)."}, "notes": ["The parameters are for atoms at rest. Velocities are for the γ ray of 23.87 keV. The splitting has the sign of eQVzz, for the excited level's tabulated quadrupole moment Q of −132 mb (Stone, IAEA, INDC(NDS)-0833, 2021). A site's number counts its element's sites in the structure's order.", "The isomer shift is against CaSnO₃ or SnO₂, from the density at the nucleus by a straight line that is fitted to the measured shifts of 27 sites. How well it ranks similar crystals hasn't been tested.", "Spin–orbit coupling is left out, which can move the gradients at and beside Sn. In our tests it moved some heavy elements' by next to nothing, and Bi's in Bi₂Se₃ by over half."], "structure": {"cell": {"a": 9.709, "b": 9.869, "c": 10.533}, "sites": [["Ca", "8l", 0, 0.295, 0.235], ["Ca", "8m", 0.196, 0, 0.1763], ["Ca", "8n", 0.2899, 0.3158, 0], ["Ni", "4g", 0, 0.1178, 0], ["Ni", "4i", 0, 0, 0.3914], ["Sn", "2b", 0, 0.5, 0.5], ["Sn", "2d", 0.5, 0, 0.5]], "relaxed_in": "r²SCAN", "starting_structure": "a calculated one from the Alexandria database"}, "values": {"sites": {"Sn1": {"isomer_shift_mm_per_s": 1.81, "quadrupole_splitting_mm_per_s": 0.4, "Vzz_1e21_V_per_m2": -4.45, "asymmetry": 0.74, "Vzz_axis": "along c"}, "Sn2": {"isomer_shift_mm_per_s": 2.02, "quadrupole_splitting_mm_per_s": -0.86, "Vzz_1e21_V_per_m2": 10.2, "asymmetry": 0.38, "Vzz_axis": "along b"}}, "mean_isomer_shift_mm_per_s": 1.91}, "ground_state": {"method": "r²SCAN", "program": "dft", "energy_above_hull_meV_per_atom": 67, "magnetic_order": "none"}, "notes_on_the_results": {"notes": ["By Löwdin's projections, Sn1's valence shell holds 1.48 s and 3.69 p electrons, of which the p orbital along the axis of Vzz holds 1.27 electrons, and the two across it 1.21 each on average; Sn2's valence shell holds 1.49 s and 3.56 p electrons, of which the p orbital along the axis of Vzz holds 1.11 electrons, and the two across it 1.23 each on average. These counts move charge from anions to cations, so they compare only between sites with like neighbours, and to about 0.03 electron. In our tests an imbalance of under 0.2 electron followed the gradient poorly. In a few test crystals an s electron was worth about +3.6 mm/s of shift, and a p electron −0.4."]}, "run_times": {"this_property": ["r²SCAN single point with electric field gradients, 2 runs (18 atoms): 22 s (192 k-points) and 63 s (384 k-points) on 16 vCPUs (Intel Xeon).", "r²SCAN single point (18 atoms, 192 k-points): 39 s on 16 vCPUs (Intel Xeon).", "Together these used 33 vCPU-minutes."]}}